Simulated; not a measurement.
{"formula": "Sr2Pd2Si", "space_group": "C2/c", "property": "plasma frequency and Fermi velocity", "method": {"name": "r²SCAN", "program": "The DFT code and BoltzTraP2 26.3.1", "known_error": "In our tests on 28 metals, its plasma frequencies missed the measured ones by 13% in the median and were mostly too high, most of all in the magnets Fe and FeSn, at 1.7 and 2.6 times the measured."}, "notes": ["BoltzTraP2 interpolated the bands from 14573 irreducible k-points. The sums over the Fermi surface are at 300 K, without spin–orbit coupling. The plasma frequency is Drude's, unscreened. All electrons are taken to have one mean free path λ, which isn't calculated. Correlations that make electrons heavier are left out."], "caution": "The crystal's structure or ground state is in some doubt; see the notes after the results.", "values": {"plasma_frequency_eV": 2.67, "rms_fermi_velocity_1e5_m_per_s": 3.41, "resistivity_times_mean_free_path_1e-16_ohm_m2": 25.9, "lowest_plasma_frequency_eV": 1.71, "highest_plasma_frequency_eV": 3.91, "resistivity_times_mean_free_path_along_best_axis_1e-16_ohm_m2": 13.4, "resistivity_times_mean_free_path_along_worst_axis_1e-16_ohm_m2": 50.0}, "structure": {"cell": {"a": 10.024, "b": 5.951, "c": 8.041, "beta": 101.57}, "sites": [["Sr", "8f", 0.1535, 0.1224, 0.1525], ["Pd", "8f", 0.1183, 0.3742, 0.5045], ["Si", "4e", 0, 0.5947, 0.25]], "relaxed_in": "r²SCAN", "starting_structure": "a calculated one from the Alexandria database"}, "ground_state": {"method": "r²SCAN", "program": "dft", "energy_above_hull_meV_per_atom": 51, "magnetic_order": "none"}, "notes_on_the_results": {"notes": ["The plasma frequency is 3.91 eV at 5° from c, 1.78 along b and 1.71 at 5° from the normal to the bc plane, with a root mean square of 2.67. On their own k-mesh, these sums have 0.55 states per eV and atom at the Fermi level.", "The resistivity times λ is 13.4 × 10⁻¹⁶ Ω m² at 4° from c, 47.1 along b and 50.0 at 4° from the normal to the bc plane, with a harmonic mean of 25.9.", "The remaining notes are on the crystal's structure and ground state.", "The crystal lies 51 meV per atom above another structure of this formula, one built by analogy with a form of Sr₂Pd₂Al, in space group Fdd2."]}, "run_times": {"this_property": ["r²SCAN single point with band energies, 25 runs (10 atoms, 196 k-points): from 12 s (bands at 88 k-points) to 46 s (bands at 1,236 k-points) on 16 vCPUs (AMD EPYC), summing to 11 min.", "BoltzTraP2, band interpolation and Boltzmann transport, 4 runs (10 atoms, 4 bands): from 3 s (88 irreducible k-points) to 14 s (1,783 irreducible k-points) on 4 vCPUs (AMD EPYC), summing to 24 s.", "BoltzTraP2, band interpolation and Boltzmann transport, 2 runs (10 atoms, 4 bands): 80 s (4,942 irreducible k-points) and 19 min (14,573 irreducible k-points) on 32 vCPUs (AMD EPYC).", "Together these used 14 vCPU-hours."]}}